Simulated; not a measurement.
{"series": "Ions by the loss of F from SnF2X2, in the gas", "what_changes": "the ligand X", "about": "These values are gathered from the members' own records, and the series may have further members that aren't given here. A pair of members is compared in the methods that have both. The methods disagree on it if two put it in opposite orders, each by more than any stated margin, and it's otherwise too close to tell if one is within that margin. Signs are counted likewise. A percentage is null where the mean size is within the margin. Agreement between methods doesn't show that they're right.", "quantities": [{"quantity": "the threshold at 0 K of dissociative attachment, with the electron on what is lost, in eV", "methods_and_checks": ["A threshold is the least energy that an electron has to bring for the parts at rest, with no barrier or resonance calculated, and a negative one means that the step gives out energy. Single points in PySCF, in a triple-zeta basis with diffuse functions (quadruple zeta for CCSD(T)), on ωB97X-D3(BJ) structures, with a shared spin–orbit shift and, unless the value is vertical, zero-point energy. A member may never have been made. Each ion has the lowest form that any start reached. Other isomers weren't searched for, and may lie lower. Thresholds of attachment aren't checked against measurements."], "members": [{"member": "e⁻ + SnH2F2 → SnH2F + F⁻ (X = H)", "ωB97M-V": 1.7, "PBE0-D3(BJ)": 1.67, "r²SCAN-D4": 1.7, "B2GP-PLYP-D3(BJ)": 1.67, "CCSD(T)": 1.78}, {"member": "e⁻ + SnMe2F2 → SnMe2F + F⁻ (X = Me)", "ωB97M-V": 1.86, "PBE0-D3(BJ)": 1.82, "r²SCAN-D4": 1.85, "B2GP-PLYP-D3(BJ)": 1.81, "CCSD(T)": 1.94}, {"member": "e⁻ + SnF2Cl2 → SnFCl2 + F⁻ (X = Cl)", "ωB97M-V": 1.25, "PBE0-D3(BJ)": 1.2, "r²SCAN-D4": 1.23, "B2GP-PLYP-D3(BJ)": 1.19, "CCSD(T)": 1.37}, {"member": "e⁻ + SnF2Br2 → SnFBr2 + F⁻ (X = Br)", "ωB97M-V": 1.21, "PBE0-D3(BJ)": 1.16, "r²SCAN-D4": 1.2, "B2GP-PLYP-D3(BJ)": 1.14, "CCSD(T)": 1.32}, {"member": "e⁻ + SnF2(NH2)2 → SnF(NH2)2 + F⁻ (X = NH2, amido)", "ωB97M-V": 1.55, "PBE0-D3(BJ)": 1.47, "r²SCAN-D4": 1.43, "B2GP-PLYP-D3(BJ)": 1.48, "CCSD(T)": 1.64}, {"member": "e⁻ + SnF2(OH)2 → SnF(OH)2 + F⁻ (X = OH, hydroxo)", "ωB97M-V": 1.36, "PBE0-D3(BJ)": 1.32, "r²SCAN-D4": 1.32, "B2GP-PLYP-D3(BJ)": 1.32, "CCSD(T)": 1.5}], "agreement": {"margin": 0.05, "all methods": {"on_each_member's_sign": {"agree": 6, "disagree": 0}, "on_each_pair's_order": {"agree": 14, "disagree": 0, "too_close_to_tell": 1}}, "PBE0-D3(BJ) against ωB97M-V": {"on_each_member's_sign": {"agree": 6, "disagree": 0}, "on_each_pair's_order": {"agree": 14, "disagree": 0, "too_close_to_tell": 1}, "mean_difference": -0.0483, "mean_absolute_difference_as_percent_of_the_mean_size": 3.2, "mean_absolute_difference_in_changes_between_members_as_percent_of_their_mean_size": 6.1}, "r²SCAN-D4 against ωB97M-V": {"on_each_member's_sign": {"agree": 6, "disagree": 0}, "on_each_pair's_order": {"agree": 14, "disagree": 0, "too_close_to_tell": 1}, "mean_difference": -0.0333, "mean_absolute_difference_as_percent_of_the_mean_size": 2.2, "mean_absolute_difference_in_changes_between_members_as_percent_of_their_mean_size": 14.6}, "B2GP-PLYP-D3(BJ) against ωB97M-V": {"on_each_member's_sign": {"agree": 6, "disagree": 0}, "on_each_pair's_order": {"agree": 14, "disagree": 0, "too_close_to_tell": 1}, "mean_difference": -0.0533, "mean_absolute_difference_as_percent_of_the_mean_size": 3.6, "mean_absolute_difference_in_changes_between_members_as_percent_of_their_mean_size": 6.3}, "CCSD(T) against ωB97M-V": {"on_each_member's_sign": {"agree": 6, "disagree": 0}, "on_each_pair's_order": {"agree": 14, "disagree": 0, "too_close_to_tell": 1}, "mean_difference": 0.103, "mean_absolute_difference_as_percent_of_the_mean_size": 6.9, "mean_absolute_difference_in_changes_between_members_as_percent_of_their_mean_size": 9.2}}}, {"quantity": "the threshold at 0 K of dissociative ionisation, in eV", "methods_and_checks": ["A threshold is the least energy that an electron has to bring for the parts at rest, with no barrier or resonance calculated, and a negative one means that the step gives out energy. Single points in PySCF, in a triple-zeta basis with diffuse functions (quadruple zeta for CCSD(T)), on ωB97X-D3(BJ) structures, with a shared spin–orbit shift and, unless the value is vertical, zero-point energy. A member may never have been made. Each ion has the lowest form that any start reached. Other isomers weren't searched for, and may lie lower. The check that follows covers only the members that are marked as within it. On 16 measured thresholds of dissociative ionisation (of halomethanes, three hydrides and three carbonyls), ωB97M-V is off by a mean of 0.25 eV (2.1%), which passes the limit of 3% that was set beforehand, as do its trends."], "members": [{"member": "e⁻ + SnH2F2 → SnH2F⁺ + F + 2 e⁻ (X = H)", "ωB97M-V": 13.07, "PBE0-D3(BJ)": 12.98, "r²SCAN-D4": 13.16, "B2GP-PLYP-D3(BJ)": 13.07, "CCSD(T)": 13.17}, {"member": "e⁻ + SnMe2F2 → SnMe2F⁺ + F + 2 e⁻ (X = Me)", "ωB97M-V": 12.26, "PBE0-D3(BJ)": 12.1, "r²SCAN-D4": 12.28, "B2GP-PLYP-D3(BJ)": 12.21, "CCSD(T)": 12.37}, {"member": "e⁻ + SnF2Cl2 → SnFCl2⁺ + F + 2 e⁻ (X = Cl)", "ωB97M-V": 13.63, "PBE0-D3(BJ)": 13.49, "r²SCAN-D4": 13.67, "B2GP-PLYP-D3(BJ)": 13.6, "CCSD(T)": 13.73}, {"member": "e⁻ + SnF2Br2 → SnFBr2⁺ + F + 2 e⁻ (X = Br)", "ωB97M-V": 13.24, "PBE0-D3(BJ)": 13.08, "r²SCAN-D4": 13.26, "B2GP-PLYP-D3(BJ)": 13.17, "CCSD(T)": 13.32}, {"member": "e⁻ + SnF2(NH2)2 → SnF(NH2)2⁺ + F + 2 e⁻ (X = NH2, amido)", "ωB97M-V": 12.44, "PBE0-D3(BJ)": 12.29, "r²SCAN-D4": 12.46, "B2GP-PLYP-D3(BJ)": 12.4, "CCSD(T)": 12.54}, {"member": "e⁻ + SnF2(OH)2 → SnF(OH)2⁺ + F + 2 e⁻ (X = OH, hydroxo)", "ωB97M-V": 13.4, "PBE0-D3(BJ)": 13.25, "r²SCAN-D4": 13.39, "B2GP-PLYP-D3(BJ)": 13.36, "CCSD(T)": 13.49}], "agreement": {"margin": 0.05, "all methods": {"on_each_member's_sign": {"agree": 6, "disagree": 0}, "on_each_pair's_order": {"agree": 15, "disagree": 0}}, "PBE0-D3(BJ) against ωB97M-V": {"on_each_member's_sign": {"agree": 6, "disagree": 0}, "on_each_pair's_order": {"agree": 15, "disagree": 0}, "mean_difference": -0.142, "mean_absolute_difference_as_percent_of_the_mean_size": 1.1, "mean_absolute_difference_in_changes_between_members_as_percent_of_their_mean_size": 4.1}, "r²SCAN-D4 against ωB97M-V": {"on_each_member's_sign": {"agree": 6, "disagree": 0}, "on_each_pair's_order": {"agree": 15, "disagree": 0}, "mean_difference": 0.03, "mean_absolute_difference_as_percent_of_the_mean_size": 0.3, "mean_absolute_difference_in_changes_between_members_as_percent_of_their_mean_size": 5.7}, "B2GP-PLYP-D3(BJ) against ωB97M-V": {"on_each_member's_sign": {"agree": 6, "disagree": 0}, "on_each_pair's_order": {"agree": 15, "disagree": 0}, "mean_difference": -0.0383, "mean_absolute_difference_as_percent_of_the_mean_size": 0.3, "mean_absolute_difference_in_changes_between_members_as_percent_of_their_mean_size": 4.1}, "CCSD(T) against ωB97M-V": {"on_each_member's_sign": {"agree": 6, "disagree": 0}, "on_each_pair's_order": {"agree": 15, "disagree": 0}, "mean_difference": 0.0967, "mean_absolute_difference_as_percent_of_the_mean_size": 0.7, "mean_absolute_difference_in_changes_between_members_as_percent_of_their_mean_size": 1.8}}}, {"quantity": "the threshold at 0 K of dissociative attachment, with the electron on what remains, in eV", "methods_and_checks": ["A threshold is the least energy that an electron has to bring for the parts at rest, with no barrier or resonance calculated, and a negative one means that the step gives out energy. Single points in PySCF, in a triple-zeta basis with diffuse functions (quadruple zeta for CCSD(T)), on ωB97X-D3(BJ) structures, with a shared spin–orbit shift and, unless the value is vertical, zero-point energy. A member may never have been made. Each ion has the lowest form that any start reached. Other isomers weren't searched for, and may lie lower. Thresholds of attachment aren't checked against measurements."], "members": [{"member": "e⁻ + SnH2F2 → SnH2F⁻ + F (X = H)", "ωB97M-V": 2.68, "PBE0-D3(BJ)": 2.6, "r²SCAN-D4": 2.71, "B2GP-PLYP-D3(BJ)": 2.69, "CCSD(T)": 2.75}, {"member": "e⁻ + SnMe2F2 → SnMe2F⁻ + F (X = Me)", "ωB97M-V": 3.07, "PBE0-D3(BJ)": 3.03, "r²SCAN-D4": 3.11, "B2GP-PLYP-D3(BJ)": 3.05, "CCSD(T)": 3.11}, {"member": "e⁻ + SnF2Cl2 → SnFCl2⁻ + F (X = Cl)", "ωB97M-V": 0.48, "PBE0-D3(BJ)": 0.42, "r²SCAN-D4": 0.55, "B2GP-PLYP-D3(BJ)": 0.4, "CCSD(T)": 0.57}, {"member": "e⁻ + SnF2Br2 → SnFBr2⁻ + F (X = Br)", "ωB97M-V": 0.5, "PBE0-D3(BJ)": 0.44, "r²SCAN-D4": 0.56, "B2GP-PLYP-D3(BJ)": 0.42, "CCSD(T)": 0.58}, {"member": "e⁻ + SnF2(NH2)2 → SnF(NH2)2⁻ + F (X = NH2, amido)", "ωB97M-V": 2.29, "PBE0-D3(BJ)": 2.26, "r²SCAN-D4": 2.33, "B2GP-PLYP-D3(BJ)": 2.25, "CCSD(T)": 2.35}, {"member": "e⁻ + SnF2(OH)2 → SnF(OH)2⁻ + F (X = OH, hydroxo)", "ωB97M-V": 1.35, "PBE0-D3(BJ)": 1.34, "r²SCAN-D4": 1.44, "B2GP-PLYP-D3(BJ)": 1.31, "CCSD(T)": 1.45}], "agreement": {"margin": 0.05, "all methods": {"on_each_member's_sign": {"agree": 6, "disagree": 0}, "on_each_pair's_order": {"agree": 14, "disagree": 0, "too_close_to_tell": 1}}, "PBE0-D3(BJ) against ωB97M-V": {"on_each_member's_sign": {"agree": 6, "disagree": 0}, "on_each_pair's_order": {"agree": 14, "disagree": 0, "too_close_to_tell": 1}, "mean_difference": -0.0467, "mean_absolute_difference_as_percent_of_the_mean_size": 2.7, "mean_absolute_difference_in_changes_between_members_as_percent_of_their_mean_size": 2.3}, "r²SCAN-D4 against ωB97M-V": {"on_each_member's_sign": {"agree": 6, "disagree": 0}, "on_each_pair's_order": {"agree": 14, "disagree": 0, "too_close_to_tell": 1}, "mean_difference": 0.055, "mean_absolute_difference_as_percent_of_the_mean_size": 3.2, "mean_absolute_difference_in_changes_between_members_as_percent_of_their_mean_size": 2.0}, "B2GP-PLYP-D3(BJ) against ωB97M-V": {"on_each_member's_sign": {"agree": 6, "disagree": 0}, "on_each_pair's_order": {"agree": 14, "disagree": 0, "too_close_to_tell": 1}, "mean_difference": -0.0417, "mean_absolute_difference_as_percent_of_the_mean_size": 2.6, "mean_absolute_difference_in_changes_between_members_as_percent_of_their_mean_size": 3.1}, "CCSD(T) against ωB97M-V": {"on_each_member's_sign": {"agree": 6, "disagree": 0}, "on_each_pair's_order": {"agree": 14, "disagree": 0, "too_close_to_tell": 1}, "mean_difference": 0.0733, "mean_absolute_difference_as_percent_of_the_mean_size": 4.2, "mean_absolute_difference_in_changes_between_members_as_percent_of_their_mean_size": 2.0}}}]}